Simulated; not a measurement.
{"formula": "Hg2Cd2ZnSe5", "space_group": "I-4m2", "property": "surface energy and band edges", "of": {"face": "(1 1 10)", "termination": "Hg2Cd2ZnSe5, with Hg2Cd2ZnSe5 at 2.14 Å beneath it as cut"}, "method": {"name": "r²SCAN+rVV10 on a slab, with HSE06 for the band edges that are marked so", "program": "dft", "known_error": "In our tests on ten faces, ionisation energies were on average 0.4 eV off in HSE06 and 0.8 in r²SCAN, and up to 1.1 and 1.7 too low (MgO), and seven faces' affinities 0.3 and 0.4 eV off on average, and up to 0.9 and 1.2; the surface energy is untested."}, "notes": ["The cut breaks 3.1 Cd–Se (2.63 to 2.64 Å), 3.1 Hg–Se (2.65 Å) and 1.6 Zn–Se (2.48 Å) bonds per nm², for the two new faces together.", "The slab is bare and stoichiometric. A learned potential (PET-OMat) chose its cut and starting positions, from which r²SCAN+rVV10 relaxed it, with its middle held. A reconstruction may have been missed.", "The values leave out spin–orbit coupling."], "caution": "The crystal's structure or ground state is in some doubt; see the notes after the results.", "values": {"surface_energy_J_per_m2": 0.41, "ionisation_energy_eV": 5.64, "electron_affinity_eV": 5.35, "ionisation_energy_hse06_eV": 5.9, "electron_affinity_hse06_eV": 5.12, "gap_at_face_eV": 0.28, "tensile_surface_stress_averaged_over_directions_N_per_m": 0.3, "outer_atoms_move_out_from_slab_middle_A": {"Se": {"least": 0.06, "greatest": 0.29}, "Cd": -0.53, "Hg": -0.51, "Zn": -0.62}}, "structure": {"cell": {"a": 4.239, "c": 30.427}, "sites": [["Hg", "4e", 0, 0, 0.1977], ["Cd", "4e", 0, 0, 0.406], ["Zn", "2a", 0, 0, 0], ["Se", "2c", 0, 0.5, 0.25], ["Se", "4f", 0, 0.5, 0.0424], ["Se", "4f", 0, 0.5, 0.6452]], "relaxed_in": "r²SCAN+rVV10", "starting_structure": "a calculated one, made by putting other elements into a structure from the Materials Project or the Crystallography Open Database and relaxing it with the learned potential PET-OMat", "slab": {"atoms": 80, "thickness_A": 17.1, "surface_cell": {"a": 6.0, "b": 21.36, "gamma": 90.0}}}, "ground_state": {"method": "r²SCAN+rVV10", "program": "dft", "energy_above_hull_meV_per_atom": 23, "magnetic_order": "none"}, "notes_on_the_results": {"notes": ["The remaining notes are on the crystal's structure and ground state.", "In r²SCAN+rVV10, a gap as narrow as this crystal's is often half the real one, or less."]}, "run_times": {"this_property": ["The learned potential PET-OMat, first guess at the structure, which DFT may not use (10 atoms): 8 s on 4 vCPUs (AMD EPYC).", "The learned potential PET-OMat, screening and relaxations of candidate slabs, 3 runs (at most 128 atoms): from 46 s (1 face) to 5.5 min (14 faces) on 16 vCPUs (AMD EPYC), summing to 7.1 min.", "r²SCAN+rVV10 single point, 13 runs: from 14 s (10 atoms, 112 k-points) to 1.8 min (80 atoms, 10 k-points, cell with vacuum) on 16 vCPUs (AMD EPYC), summing to 11 min.", "r²SCAN+rVV10 single point, 2 runs: 26 s (20 atoms, 9 k-points, cell with vacuum) and 49 s (10 atoms, 160 k-points) on 4 vCPUs (AMD EPYC).", "r²SCAN+rVV10 relaxation in a fixed cell, 6 runs (cell with vacuum): from 58 s (40 atoms, 16 k-points, 4 steps) to 4.6 min (80 atoms, 8 k-points, 7 steps) on 16 vCPUs, summing to 12 min.", "r²SCAN+rVV10 single point with band energies, 3 runs (cell with vacuum): from 93 s (40 atoms, 25 k-points, bands at 38 k-points) to 4.5 min (80 atoms, 10 k-points, bands at 13 k-points) on 16 vCPUs (AMD EPYC), summing to 9.9 min.", "r²SCAN+rVV10 single point with band energies (10 atoms, 81 k-points, bands at 1 k-point): 15 s on 4 vCPUs (AMD EPYC).", "HSE06 single point (10 atoms, 81 k-points): 27 s on 16 vCPUs (AMD EPYC).", "HSE06 single point with band energies (10 atoms, 81 k-points, bands at 3 k-points): 97 s on 16 vCPUs (Intel Xeon).", "HSE06 single point, 3 runs (cell with vacuum): from 66 s (20 atoms, 9 k-points) to 4.4 min (50 atoms, 4 k-points) on 16 vCPUs (AMD EPYC), summing to 9.5 min.", "Together these used 14 vCPU-hours.", "These runs were for 3 cuts of its faces together."]}}